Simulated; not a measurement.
{"series": "Responses to fields and strains: Fluorite oxides with 2 Ba on cation sites and 2 W on cation sites, in a cell of 32 formula units, stress-free", "what_changes": "the host", "about": "These values are gathered from the members' own records, and the series may have further members that aren't given here. A pair of members is compared in the methods that have both. The methods disagree on it if two put it in opposite orders, each by more than any stated margin, and it's otherwise too close to tell if one is within that margin. Signs are counted likewise. A percentage is null where the mean size is within the margin. Agreement between methods doesn't show that they're right.", "quantities": [{"quantity": "the polar phase's mean static permittivity", "methods_and_checks": ["DFT, for one domain at 0 K, from structures that the learned potential PET-MAD proposed. Each functional has its own relaxations. Against measurements, the static permittivity of stress-free cells in r²SCAN+rVV10 had errors of −31 to +145% (8 values) in HfO2 and its alloys and −11 to +27% (6 values) in ZrO2 and its alloys."], "members": [{"member": "Hf0.5Zr0.5O2", "r²SCAN+rVV10": 29.2, "r²SCAN": 31.5, "PBEsol": 29.7, "LDA": 27.3, "HSE06": 30.7}, {"member": "HfO2", "r²SCAN+rVV10": 25.8, "r²SCAN": 28.1, "PBEsol": 27.2, "LDA": 25.2, "HSE06": 28.2}, {"member": "ZrO2", "note": "In r²SCAN and HSE06 the polar cell lies 25 to 26% of the way from the pure phase to the tetragonal phase, so its piezoelectric constants can be far from an undistorted one's. The polar phase's ions don't respond linearly to fields of ±1 MV/cm in r²SCAN+rVV10, so its linear values may hold only for much smaller ones.", "r²SCAN+rVV10": 37.4, "r²SCAN": 55.2, "PBEsol": 34.5, "LDA": 30.0, "HSE06": 43.3}], "agreement": {"margin": 0.3, "all methods": {"on_each_member's_sign": {"agree": 3, "disagree": 0}, "on_each_pair's_order": {"agree": 3, "disagree": 0}}, "r²SCAN against r²SCAN+rVV10": {"on_each_member's_sign": {"agree": 3, "disagree": 0}, "on_each_pair's_order": {"agree": 3, "disagree": 0}, "mean_difference": 7.47, "mean_absolute_difference_as_percent_of_the_mean_size": 24.2, "mean_absolute_difference_in_changes_between_members_as_percent_of_their_mean_size": 133.6}, "PBEsol against r²SCAN+rVV10": {"on_each_member's_sign": {"agree": 3, "disagree": 0}, "on_each_pair's_order": {"agree": 3, "disagree": 0}, "mean_difference": -0.333, "mean_absolute_difference_as_percent_of_the_mean_size": 5.2, "mean_absolute_difference_in_changes_between_members_as_percent_of_their_mean_size": 37.1}, "LDA against r²SCAN+rVV10": {"on_each_member's_sign": {"agree": 3, "disagree": 0}, "on_each_pair's_order": {"agree": 3, "disagree": 0}, "mean_difference": -3.3, "mean_absolute_difference_as_percent_of_the_mean_size": 10.7, "mean_absolute_difference_in_changes_between_members_as_percent_of_their_mean_size": 58.6}, "HSE06 against r²SCAN+rVV10": {"on_each_member's_sign": {"agree": 3, "disagree": 0}, "on_each_pair's_order": {"agree": 3, "disagree": 0}, "mean_difference": 3.27, "mean_absolute_difference_as_percent_of_the_mean_size": 10.6, "mean_absolute_difference_in_changes_between_members_as_percent_of_their_mean_size": 37.9}}}, {"quantity": "the polar phase's e33, in C/m²", "methods_and_checks": ["DFT, for one domain at 0 K, from structures that the learned potential PET-MAD proposed. Each functional has its own relaxations. Signs are for an axis along the polarisation, as counted from the fluorite structure. This quantity wasn't checked against measurements in HfO2 or ZrO2."], "members": [{"member": "Hf0.5Zr0.5O2", "r²SCAN+rVV10": -2.34, "r²SCAN": -2.25, "PBEsol": -1.87, "LDA": -1.96, "HSE06": -2.14}, {"member": "HfO2", "r²SCAN+rVV10": -1.89, "r²SCAN": -2.05, "PBEsol": -1.72, "LDA": -1.78, "HSE06": -2.26}, {"member": "ZrO2", "note": "In r²SCAN and HSE06 the polar cell lies 25 to 26% of the way from the pure phase to the tetragonal phase, so its piezoelectric constants can be far from an undistorted one's. The polar phase's ions don't respond linearly to fields of ±1 MV/cm in r²SCAN+rVV10, so its linear values may hold only for much smaller ones.", "r²SCAN+rVV10": -3.57, "r²SCAN": -4.76, "PBEsol": -2.64, "LDA": -2.45, "HSE06": -3.21}], "agreement": {"margin": 0.015, "all methods": {"on_each_member's_sign": {"agree": 3, "disagree": 0}, "on_each_pair's_order": {"agree": 2, "disagree": 1}}, "r²SCAN against r²SCAN+rVV10": {"on_each_member's_sign": {"agree": 3, "disagree": 0}, "on_each_pair's_order": {"agree": 3, "disagree": 0}, "mean_difference": -0.42, "mean_absolute_difference_as_percent_of_the_mean_size": 18.5, "mean_absolute_difference_in_changes_between_members_as_percent_of_their_mean_size": 76.2}, "PBEsol against r²SCAN+rVV10": {"on_each_member's_sign": {"agree": 3, "disagree": 0}, "on_each_pair's_order": {"agree": 3, "disagree": 0}, "mean_difference": 0.523, "mean_absolute_difference_as_percent_of_the_mean_size": 20.1, "mean_absolute_difference_in_changes_between_members_as_percent_of_their_mean_size": 45.2}, "LDA against r²SCAN+rVV10": {"on_each_member's_sign": {"agree": 3, "disagree": 0}, "on_each_pair's_order": {"agree": 3, "disagree": 0}, "mean_difference": 0.537, "mean_absolute_difference_as_percent_of_the_mean_size": 20.6, "mean_absolute_difference_in_changes_between_members_as_percent_of_their_mean_size": 60.1}, "HSE06 against r²SCAN+rVV10": {"on_each_member's_sign": {"agree": 3, "disagree": 0}, "on_each_pair's_order": {"agree": 2, "disagree": 1}, "mean_difference": 0.0633, "mean_absolute_difference_as_percent_of_the_mean_size": 11.9, "mean_absolute_difference_in_changes_between_members_as_percent_of_their_mean_size": 43.5}}}, {"quantity": "the polar phase's d33 with its plane clamped, in pm/V", "methods_and_checks": ["DFT, for one domain at 0 K, from structures that the learned potential PET-MAD proposed. Each functional has its own relaxations. Signs are for an axis along the polarisation, as counted from the fluorite structure. This quantity wasn't checked against measurements in HfO2 or ZrO2."], "members": [{"member": "Hf0.5Zr0.5O2", "note": "Its own record lists a doubt. The polar phase's softest strain has a modulus of 51 GPa in r²SCAN+rVV10, 45 GPa in r²SCAN, 61 GPa in PBEsol, 70 GPa in LDA and 40 GPa in HSE06, so the constants d that involve it are uncertain.", "r²SCAN+rVV10": -7.1, "r²SCAN": -6.91, "PBEsol": -5.82, "LDA": -6.08, "HSE06": -6.65}, {"member": "HfO2", "note": "Its own record lists a doubt. The polar phase's softest strain has a modulus of 73 GPa in r²SCAN+rVV10, 51 GPa in r²SCAN, 68 GPa in PBEsol, 77 GPa in LDA and 42 GPa in HSE06, so the constants d that involve it are uncertain.", "r²SCAN+rVV10": -5.57, "r²SCAN": -6.16, "PBEsol": -5.16, "LDA": -5.27, "HSE06": -7.29}, {"member": "ZrO2", "note": "In r²SCAN and HSE06 the polar cell lies 25 to 26% of the way from the pure phase to the tetragonal phase, so its piezoelectric constants can be far from an undistorted one's. The polar phase's softest strain has a modulus of 51 GPa in r²SCAN+rVV10, 37 GPa in r²SCAN, 47 GPa in PBEsol, 66 GPa in LDA and 31 GPa in HSE06, so the constants d that involve it are uncertain. The polar phase's ions don't respond linearly to fields of ±1 MV/cm in r²SCAN+rVV10, so its linear values may hold only for much smaller ones.", "r²SCAN+rVV10": -12.66, "r²SCAN": -18.64, "PBEsol": -8.68, "LDA": -8.15, "HSE06": -12.41}], "agreement": {"margin": 0.05, "all methods": {"on_each_member's_sign": {"agree": 3, "disagree": 0}, "on_each_pair's_order": {"agree": 2, "disagree": 1}}, "r²SCAN against r²SCAN+rVV10": {"on_each_member's_sign": {"agree": 3, "disagree": 0}, "on_each_pair's_order": {"agree": 3, "disagree": 0}, "mean_difference": -2.13, "mean_absolute_difference_as_percent_of_the_mean_size": 26.7, "mean_absolute_difference_in_changes_between_members_as_percent_of_their_mean_size": 87.0}, "PBEsol against r²SCAN+rVV10": {"on_each_member's_sign": {"agree": 3, "disagree": 0}, "on_each_pair's_order": {"agree": 3, "disagree": 0}, "mean_difference": 1.89, "mean_absolute_difference_as_percent_of_the_mean_size": 22.4, "mean_absolute_difference_in_changes_between_members_as_percent_of_their_mean_size": 50.4}, "LDA against r²SCAN+rVV10": {"on_each_member's_sign": {"agree": 3, "disagree": 0}, "on_each_pair's_order": {"agree": 3, "disagree": 0}, "mean_difference": 1.94, "mean_absolute_difference_as_percent_of_the_mean_size": 23.0, "mean_absolute_difference_in_changes_between_members_as_percent_of_their_mean_size": 59.4}, "HSE06 against r²SCAN+rVV10": {"on_each_member's_sign": {"agree": 3, "disagree": 0}, "on_each_pair's_order": {"agree": 2, "disagree": 1}, "mean_difference": -0.34, "mean_absolute_difference_as_percent_of_the_mean_size": 9.6, "mean_absolute_difference_in_changes_between_members_as_percent_of_their_mean_size": 30.6}}}, {"quantity": "the tetragonal phase's mean static permittivity", "methods_and_checks": ["DFT, for one domain at 0 K, from structures that the learned potential PET-MAD proposed. Each functional has its own relaxations. Against measurements, the static permittivity of stress-free cells in r²SCAN+rVV10 had errors of −31 to +145% (8 values) in HfO2 and its alloys and −11 to +27% (6 values) in ZrO2 and its alloys."], "members": [{"member": "Hf0.5Zr0.5O2", "note": "In every method the tetragonal cell has distorted with the cell's own period, and only 46 to 54% of the Hf and Zr that could have eight bonds keep them. That can halve its permittivity.", "r²SCAN+rVV10": 38.1, "r²SCAN": 34.8, "PBEsol": 40.5, "LDA": 36.5, "HSE06": 33.7}, {"member": "HfO2", "note": "In every method the tetragonal cell has distorted with the cell's own period, and only 46 to 50% of the Hf and Zr that could have eight bonds keep them. That can halve its permittivity.", "r²SCAN+rVV10": 34.6, "r²SCAN": 34.1, "PBEsol": 37.2, "LDA": 38.4, "HSE06": 32.5}, {"member": "ZrO2", "note": "In every method the tetragonal cell has distorted with the cell's own period, and only 54 to 64% of the Hf and Zr that could have eight bonds keep them. That can halve its permittivity.", "r²SCAN+rVV10": 40.5, "r²SCAN": 41.0, "PBEsol": 42.7, "LDA": 41.5, "HSE06": 38.5}], "agreement": {"margin": 0.4, "all methods": {"on_each_member's_sign": {"agree": 3, "disagree": 0}, "on_each_pair's_order": {"agree": 2, "disagree": 1}}, "r²SCAN against r²SCAN+rVV10": {"on_each_member's_sign": {"agree": 3, "disagree": 0}, "on_each_pair's_order": {"agree": 3, "disagree": 0}, "mean_difference": -1.1, "mean_absolute_difference_as_percent_of_the_mean_size": 3.8, "mean_absolute_difference_in_changes_between_members_as_percent_of_their_mean_size": 64.4}, "PBEsol against r²SCAN+rVV10": {"on_each_member's_sign": {"agree": 3, "disagree": 0}, "on_each_pair's_order": {"agree": 3, "disagree": 0}, "mean_difference": 2.4, "mean_absolute_difference_as_percent_of_the_mean_size": 6.4, "mean_absolute_difference_in_changes_between_members_as_percent_of_their_mean_size": 6.8}, "LDA against r²SCAN+rVV10": {"on_each_member's_sign": {"agree": 3, "disagree": 0}, "on_each_pair's_order": {"agree": 2, "disagree": 1}, "mean_difference": 1.07, "mean_absolute_difference_as_percent_of_the_mean_size": 5.7, "mean_absolute_difference_in_changes_between_members_as_percent_of_their_mean_size": 91.5}, "HSE06 against r²SCAN+rVV10": {"on_each_member's_sign": {"agree": 3, "disagree": 0}, "on_each_pair's_order": {"agree": 3, "disagree": 0}, "mean_difference": -2.83, "mean_absolute_difference_as_percent_of_the_mean_size": 7.5, "mean_absolute_difference_in_changes_between_members_as_percent_of_their_mean_size": 40.7}}}, {"quantity": "the monoclinic phase's mean static permittivity", "methods_and_checks": ["DFT, for one domain at 0 K, from structures that the learned potential PET-MAD proposed. Each functional has its own relaxations. Against measurements, the static permittivity of stress-free cells in r²SCAN+rVV10 had errors of −31 to +145% (8 values) in HfO2 and its alloys and −11 to +27% (6 values) in ZrO2 and its alloys."], "members": [{"member": "Hf0.5Zr0.5O2", "r²SCAN+rVV10": 23.6, "r²SCAN": 23.8, "PBEsol": 24.1, "LDA": 23.0, "HSE06": 23.0}, {"member": "HfO2", "r²SCAN+rVV10": 21.9, "r²SCAN": 22.8, "PBEsol": 23.6, "LDA": 21.5, "HSE06": 22.1}, {"member": "ZrO2", "r²SCAN+rVV10": 24.1, "r²SCAN": 24.5, "PBEsol": 25.0, "LDA": 23.9, "HSE06": 23.9}], "agreement": {"margin": 0.2, "all methods": {"on_each_member's_sign": {"agree": 3, "disagree": 0}, "on_each_pair's_order": {"agree": 3, "disagree": 0}}, "r²SCAN against r²SCAN+rVV10": {"on_each_member's_sign": {"agree": 3, "disagree": 0}, "on_each_pair's_order": {"agree": 3, "disagree": 0}, "mean_difference": 0.5, "mean_absolute_difference_as_percent_of_the_mean_size": 2.2, "mean_absolute_difference_in_changes_between_members_as_percent_of_their_mean_size": 31.8}, "PBEsol against r²SCAN+rVV10": {"on_each_member's_sign": {"agree": 3, "disagree": 0}, "on_each_pair's_order": {"agree": 3, "disagree": 0}, "mean_difference": 1.03, "mean_absolute_difference_as_percent_of_the_mean_size": 4.5, "mean_absolute_difference_in_changes_between_members_as_percent_of_their_mean_size": 54.5}, "LDA against r²SCAN+rVV10": {"on_each_member's_sign": {"agree": 3, "disagree": 0}, "on_each_pair's_order": {"agree": 3, "disagree": 0}, "mean_difference": -0.4, "mean_absolute_difference_as_percent_of_the_mean_size": 1.7, "mean_absolute_difference_in_changes_between_members_as_percent_of_their_mean_size": 18.2}, "HSE06 against r²SCAN+rVV10": {"on_each_member's_sign": {"agree": 3, "disagree": 0}, "on_each_pair's_order": {"agree": 3, "disagree": 0}, "mean_difference": -0.2, "mean_absolute_difference_as_percent_of_the_mean_size": 1.4, "mean_absolute_difference_in_changes_between_members_as_percent_of_their_mean_size": 36.4}}}]}